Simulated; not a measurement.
{"formula": "CsRb2CaBr5", "space_group": "Immm", "property": "effective masses", "method": {"name": "r²SCAN+rVV10 without spin–orbit coupling or phonons, as the bare bands' conductivity masses, averaged over each edge's carriers at 300 K", "program": "The DFT code and BoltzTraP2 26.3.1", "known_error": "In our tests against HSE06 with spin–orbit coupling, r²SCAN's mean masses were 8% off for the electrons of 12 semiconductors and 13% off for the holes of nine, which were mostly too light."}, "notes": ["A carrier's mass is the harmonic mean over directions.", "The distance to the next band is the least at one k-point, among the states within 0.1 eV of the edge.", "Coordinates of k are in the reciprocal axes of the conventional cell.", "The remaining notes are on the crystal's structure and ground state.", "The gap of a halide in r²SCAN+rVV10 is typically 25 to 35% too narrow, by our tests."], "caution": "Some of these results are doubtful; see the notes after them.", "values": {"electron_mass_mₑ": 0.42, "electron_masses_by_direction_mₑ": {"along c": 0.39, "along a": 0.41, "along b": 0.45}, "electron_density_of_states_mass_mₑ": 0.41, "effective_density_of_conduction_states_at_300_K_per_cm3": 6.5e+18, "conduction_bottom_at": "Γ", "distance_to_the_next_conduction_band_eV": 0.87, "hole_mass_mₑ": 2.0, "hole_masses_by_direction_mₑ": {"along b": 0.68, "along a": 42, "along c": 45}, "hole_density_of_states_mass_mₑ": 7.7, "effective_density_of_valence_states_at_300_K_per_cm3": 5.4e+20, "valence_top_at": "zone-boundary point k = (0, 0, 1)", "distance_to_the_next_valence_band_eV": 0.0}, "structure": {"cell": {"a": 5.492, "b": 7.955, "c": 16.292}, "sites": [["Cs", "2a", 0, 0, 0], ["Rb", "4j", 0.5, 0, 0.2938], ["Ca", "2c", 0.5, 0.5, 0], ["Br", "2d", 0.5, 0, 0.5], ["Br", "8l", 0, 0.2492, 0.372]], "relaxed_in": "r²SCAN+rVV10", "starting_structure": "a calculated one from the Alexandria database"}, "ground_state": {"method": "r²SCAN+rVV10", "program": "dft", "energy_above_hull_meV_per_atom": 27, "magnetic_order": "none"}, "notes_on_the_results": {"notes": ["With spin–orbit coupling the valence top is at Γ, so the holes' masses may differ from these."]}, "run_times": {"this_property": ["r²SCAN+rVV10 single point with band energies, 2 runs (9 atoms, 24 k-points): 4 s (bands at 1 k-point) and 8 s (bands at 31 k-points) on 4 vCPUs (AMD EPYC).", "r²SCAN+rVV10 single point with band energies, 5 runs (9 atoms, 24 k-points): from 10 s (bands at 47 k-points) to 22 s (bands at 193 k-points) on 16 vCPUs, summing to 77 s.", "BoltzTraP2, band interpolation and Boltzmann transport (9 atoms, 5 bands, 491 irreducible k-points): 10 s on 4 vCPUs (AMD EPYC).", "Together these used 22 vCPU-minutes."]}}